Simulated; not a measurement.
{"formula": "Fr2B12H12", "space_group": "Fm-3", "property": "band gap", "method": {"name": "HSE06, without phonons or spin–orbit coupling, but for the values that name the coupling", "program": "dft"}, "notes": ["The change that spin–orbit coupling makes to the gap is from HSE06 made self-consistent with it.", "The remaining notes are on the crystal's structure and ground state.", "Nearly all the compounds of Fr from which the hull is built are copies of like elements' compounds, so a missing competing phase is likelier than usual."], "structure": {"cell": {"a": 11.463}, "sites": [["Fr", "8c", 0.25, 0.25, 0.25], ["B", "48h", 0, 0.0774, 0.1254], ["H", "48h", 0, 0.1317, 0.2147]], "relaxed_in": "r²SCAN", "starting_structure": "a guess, made by putting other elements into another crystal's structure, with its cell estimated from like compounds, by learned potentials and a fit to DFT's volumes"}, "values": {"band_gap_eV": 6.22, "gap_type": "direct", "valence_top_at": "Γ", "conduction_bottom_at": "Γ", "least_direct_gap_eV": 6.22, "band_gap_with_spin_orbit_eV": 6.2, "least_direct_gap_with_spin_orbit_eV": 6.2}, "ground_state": {"method": "r²SCAN", "program": "dft", "energy_above_hull_meV_per_atom": 0, "band_gap_eV": 5.7, "band_gap_with_spin_orbit_eV": 5.67, "magnetic_order": "none"}, "notes_on_the_results": {"on_the_method": {"known_error": "In our tests on 19 crystals other than halides to which it gave over 6 eV, HSE06 missed the measured gap, mostly an edge of absorption, by 0.65 eV on average, and was usually too narrow."}}, "run_times": {"this_property": ["HSE06 single point with band energies (26 atoms, 16 k-points, bands at 1 k-point): 7 s on 16 vCPUs (AMD EPYC).", "HSE06 single point (26 atoms, 2×2×2 k-mesh): 6 s on 16 vCPUs (Intel Xeon).", "HSE06+SOC single point (26 atoms, 2×2×2 k-mesh): 2.0 min on 32 vCPUs (Intel Xeon).", "Together these used 68 vCPU-minutes."]}}